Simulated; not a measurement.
{"formula": "InAlP2", "space_group": "I-42d", "property": "shifts of the vibrations at Γ with pressure", "method": {"name": "harmonic modes at Γ, from force constants by perturbation theory in r²SCAN, in cells with 2% less and more volume, with the shape and atoms relaxed", "program": "The DFT code, with our own scripts for the modes and their slopes", "known_error": "In our tests on 14 insulators without moments, half of 62 measured slopes, all under 10 cm⁻¹ per GPa, were met within 0.4, and nine in ten within 1.1."}, "notes": ["A Grüneisen parameter is −d ln ν/d ln V, and a slope is that times the frequency over the bulk modulus, both at zero pressure and 0 K.", "In our tests, two codes' Grüneisen parameters differed by up to 0.15 for lines above 170 cm⁻¹, and mostly by up to 0.4 for those from 90 to 150, and none under 90 was compared. For a line near 90 cm⁻¹ that pressure softens fast, they were −5.9 and −4.4.", "Polar modes are taken at their transverse frequencies.", "The remaining notes are on the crystal's structure and ground state.", "The gap in r²SCAN is typically 20 to 30% too narrow, by our tests."], "values": {"highest_mode_slope_cm-1_per_GPa": 8.5, "highest_mode_gruneisen_parameter": 1.53, "least_gruneisen_parameter_of_modes_from_50_cm-1": -0.9, "modes": [{"frequency_cm-1": 86, "symmetry": "E", "allowed_in": "Raman and infrared", "gruneisen_parameter": -0.9, "slope_cm-1_per_GPa": -1.0, "kinetic_energy_and_motion": "In 81%, P 15%"}, {"frequency_cm-1": 106, "symmetry": "B1", "allowed_in": "Raman", "gruneisen_parameter": -0.1, "slope_cm-1_per_GPa": -0.1, "kinetic_energy_and_motion": "In 83%"}, {"frequency_cm-1": 125, "symmetry": "B2", "allowed_in": "Raman and infrared", "gruneisen_parameter": -0.2, "slope_cm-1_per_GPa": -0.3, "kinetic_energy_and_motion": "Al 36%, In 32%, P 31%"}, {"frequency_cm-1": 164, "symmetry": "E", "allowed_in": "Raman and infrared", "gruneisen_parameter": -0.1, "slope_cm-1_per_GPa": -0.3, "kinetic_energy_and_motion": "Al 41%, P 37%, In 23%"}, {"frequency_cm-1": 248, "symmetry": "E", "allowed_in": "Raman and infrared", "gruneisen_parameter": 0.86, "slope_cm-1_per_GPa": 2.7, "kinetic_energy_and_motion": "P 38%, Al 37%, In 26%"}, {"frequency_cm-1": 296, "symmetry": "B1", "allowed_in": "Raman", "gruneisen_parameter": 0.73, "slope_cm-1_per_GPa": 2.7, "kinetic_energy_and_motion": "P 47%, Al 36%, In 17%"}, {"frequency_cm-1": 308, "symmetry": "A2", "allowed_in": "neither Raman nor infrared", "gruneisen_parameter": 1.2, "slope_cm-1_per_GPa": 4.7, "kinetic_energy_and_motion": "P 100%"}, {"frequency_cm-1": 312, "symmetry": "E", "allowed_in": "Raman and infrared", "gruneisen_parameter": 1.29, "slope_cm-1_per_GPa": 5.1, "kinetic_energy_and_motion": "P 86%"}, {"frequency_cm-1": 312, "symmetry": "A1", "allowed_in": "Raman", "gruneisen_parameter": 1.27, "slope_cm-1_per_GPa": 5.0, "kinetic_energy_and_motion": "P 100%"}, {"frequency_cm-1": 324, "symmetry": "B2", "allowed_in": "Raman and infrared", "gruneisen_parameter": 1.05, "slope_cm-1_per_GPa": 4.3, "kinetic_energy_and_motion": "P 85%"}, {"frequency_cm-1": 351, "symmetry": "A2", "allowed_in": "neither Raman nor infrared", "gruneisen_parameter": 1.23, "slope_cm-1_per_GPa": 5.4, "kinetic_energy_and_motion": "P 100%; stretches Al–P"}, {"frequency_cm-1": 389, "symmetry": "E", "allowed_in": "Raman and infrared", "gruneisen_parameter": 1.5, "slope_cm-1_per_GPa": 7.3, "kinetic_energy_and_motion": "Al 55%, P 44%; stretches Al–P"}, {"frequency_cm-1": 414, "symmetry": "B1", "allowed_in": "Raman", "gruneisen_parameter": 1.5, "slope_cm-1_per_GPa": 7.8, "kinetic_energy_and_motion": "Al 57%, P 43%; stretches Al–P"}, {"frequency_cm-1": 422, "symmetry": "E", "allowed_in": "Raman and infrared", "gruneisen_parameter": 1.53, "slope_cm-1_per_GPa": 8.1, "kinetic_energy_and_motion": "Al 51%, P 49%; stretches Al–P"}, {"frequency_cm-1": 439, "symmetry": "B2", "allowed_in": "Raman and infrared", "gruneisen_parameter": 1.53, "slope_cm-1_per_GPa": 8.5, "kinetic_energy_and_motion": "P 53%, Al 47%; stretches Al–P"}], "bulk_modulus_GPa": 79, "percent_change_of_axes_for_1_percent_of_volume": {"a": 0.34, "c": 0.33}}, "structure": {"cell": {"a": 5.691, "c": 11.327}, "sites": [["In", "4a", 0, 0, 0], ["Al", "4b", 0, 0, 0.5], ["P", "8d", 0.2773, 0.25, 0.125]], "relaxed_in": "r²SCAN", "starting_structure": "a calculated one from the Alexandria database"}, "ground_state": {"method": "r²SCAN", "program": "dft", "energy_above_hull_meV_per_atom": 0, "magnetic_order": "none"}, "notes_on_the_results": {"notes": ["A separate calculation of its harmonic spectrum, by frozen waves, found no imaginary mode at its own wavevectors."]}, "run_times": {"this_property": ["r²SCAN relaxation in a fixed cell, 5 runs (8 atoms, 200 k-points): from 9 s to 21 s (both of those: 1 step) on 4 vCPUs (AMD EPYC), summing to 74 s.", "r²SCAN DFPT Γ-point phonons with their ground state, 3 runs (8 atoms, 75 k-points): 12 to 15 s each on 16 vCPUs (AMD EPYC), summing to 41 s.", "Together these used 16 vCPU-minutes."]}}